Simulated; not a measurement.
{"material": "amorphous SiO₂/largely crystalline HfO₂ with an oxide layer of 75% Pm and 25% W", "family": "dipole layers between amorphous silica and largely crystalline hafnia", "design": {"dopant": "W", "codopant": "Pm", "share": 75}, "added_cations_1e14_per_cm2": {"Pm": 5.44, "W": 1.81}, "method": "Learned potentials made this structure. NEP89 quenched the two films, and PET-MAD relaxed them, and then, with every mass set to 25 u, melted the middle of the stack at 5000 K, held it at 3200 K for 4.5 ps, cooled it to 1400 K in 9 ps and then to 100 K, and relaxed it. r²SCAN in our DFT code at 500 eV (PAW, Γ point, dipole correction) then relaxed it for up to 12 steps, towards 0.12 eV/Å. Atoms tagged 0 stayed where the potentials put them, and those tagged 2 moved as one body. The undoped stacks' and crystalline oxides' values were calculated beforehand in our DFT code, with the same PAW files. A threshold shift is the vacuum step of a blank, which is the same stack with a layer of HfO₂, less this stack's. The learned potential is poor for open 4f shells, so it melted La in place of Pm, and only the DFT relaxation tells the two apart. There Pm is trivalent, with its 4f electrons held in the core, so their levels are left out of the gap.", "check_against_measurements": "This method missed its check: for six elements, differences between mean shifts were 0.32 V off, where 0.25 was allowed and predicting no change gives 0.44. That supports a large change's direction, and not its size. The other quantities are unchecked. No measured shift was compared for Pm. No measured shift was compared for W.", "limits": "There is no silicon channel, gate metal or fixed charge, and the layer was put at the interface by hand. The potentials have no explicit long-range electrostatics. PET-MAD's energies favour large dipoles more than r²SCAN's do, so it probably exaggerates differences between layers. The slab's free faces can set its gap. The melt's height is fixed by an assumed volume for each oxide, which the added thickness mostly repeats.", "note": "This is one small glass. Its step scatters from glass to glass by 0.6 to 1.2 V, depending on the layer, so only the mean of many is a prediction. A state's shares are as our DFT code divides it among the atoms, and another division would give other shares.", "caution": "Some of these results are doubtful; see the notes after them.", "zero_of_the_shifts": "The blank only adds HfO₂ to HfO₂, which should shift nothing, yet its vacuum step lies 0.26 ± 0.05 V from that of the stack with no layer, for an unknown cause. So the zero of these shifts is unsure by about that much, and those from the blank were mostly more negative than the measured ones.", "threshold_shift_of_all_cells_V": {"mean": -0.418, "standard_error": 0.075, "cells": 128, "mean_from_the_stack_with_no_layer": -0.153}, "r2SCAN": {"vacuum_step_hafnia_less_silica_eV": -0.145, "slab_gap_eV": 3.359, "highest_filled_state_shares": {"O": 0.96, "Si": 0.0, "Hf": 0.04, "Pm": 0.0, "W": 0.0}, "lowest_empty_state_shares": {"O": 0.4, "Si": 0.01, "Hf": 0.0, "Pm": 0.04, "W": 0.54}, "threshold_shift_V": -0.622, "largest_force_left_eV_per_angstrom": 0.119, "dopants": {"Pm": {"effective_coordination_number": 5.95, "oxygen_bond_angstrom": 2.385, "share_of_its_oxygens_on_Si": 0.32, "share_of_its_oxygens_on_Hf": 0.61}, "W": {"effective_coordination_number": 4.61, "oxygen_bond_angstrom": 1.841, "share_of_its_oxygens_on_Si": 0.11, "share_of_its_oxygens_on_Hf": 0.22}}, "Si_O_Si_bridges": 44, "oxygens_on_one_Si": 8, "O_O_bonds": 0}, "structure_from_the_learned_potentials": {"cell_angstrom": [10.5, 10.5, 30.0], "elements": "O Si Si O O Si Si O O Si O O O O O O Si Si O O O O O Si O O O O O Si O O Si Si Si O O O O O Si O Si O O Si O Si O O O O O O Si Si Si O Si O Si O O O O O Si Si Si O O O O O Hf O O O O O Hf O Hf O Hf O O O O Hf O O O O O Hf O Hf Hf O Hf O O Hf Hf O O O O Hf O O Hf O O Hf Hf O Hf Hf O Hf Hf O O O Hf O O O O Hf O Hf O O Hf Hf O O O O O O O O Pm W O Pm O W O O O O O Pm O O Pm Pm O O O Pm O", "tags": "10001001011011011111001100001111101001110010110010011001110010110010011122221221212122121122222112222121121211221221121211111121211221122211111111111111111111111111111", "positions_angstrom": [[0.713, 2.643, 10.711], [0.858, 0.258, 6.697], [0.683, 7.931, 6.35], [0.767, 7.976, 7.98], [10.36, 3.221, 13.102], [5.648, 7.048, 6.604], [1.409, 3.101, 6.762], [3.285, 1.557, 12.426], [6.904, 7.275, 5.552], [4.136, 2.158, 11.171], [10.089, 8.434, 12.686], [8.52, 2.298, 8.225], [5.484, 2.779, 11.716], [6.018, 10.275, 11.986], [2.857, 6.079, 8.069], [4.463, 0.909, 10.164], [4.679, 8.842, 14.96], [5.914, 0.256, 10.455], [7.39, 8.095, 11.648], [1.552, 10.133, 12.513], [10.346, 3.455, 6.504], [1.143, 9.414, 5.816], [2.248, 1.372, 14.634], [0.078, 9.82, 11.943], [4.306, 6.373, 5.948], [8.108, 4.556, 7.003], [7.948, 8.412, 7.636], [8.141, 2.042, 5.752], [9.774, 0.759, 12.083], [7.761, 2.64, 9.622], [8.889, 6.101, 12.029], [1.996, 8.054, 9.894], [4.721, 6.247, 11.781], [8.178, 8.204, 6.016], [6.143, 8.744, 12.515], [1.36, 10.481, 8.22], [1.685, 6.778, 5.822], [3.194, 3.272, 10.466], [6.189, 9.422, 9.581], [5.593, 3.601, 14.768], [8.206, 0.493, 6.305], [6.148, 6.028, 7.752], [10.031, 2.372, 11.792], [6.993, 0.261, 7.4], [9.114, 6.722, 14.656], [2.669, 0.397, 13.419], [1.627, 2.932, 8.35], [8.802, 3.104, 6.828], [10.458, 9.578, 10.306], [5.395, 8.51, 7.333], [6.852, 3.969, 9.254], [8.67, 2.961, 10.973], [3.778, 6.207, 10.485], [9.749, 0.4, 6.82], [2.838, 5.842, 6.475], [1.725, 3.565, 9.842], [7.679, 6.595, 11.044], [4.219, 5.284, 12.97], [6.639, 9.308, 8.069], [1.596, 1.596, 6.129], [9.848, 6.874, 13.189], [2.412, 4.269, 6.19], [4.862, 7.817, 12.163], [7.052, 1.282, 10.02], [9.667, 7.594, 5.826], [8.064, 9.692, 5.311], [2.457, 6.488, 9.601], [0.899, 9.18, 9.071], [7.376, 5.182, 8.321], [8.07, 6.197, 9.486], [6.276, 5.77, 11.337], [1.456, 5.184, 9.974], [4.527, 6.606, 22.878], [4.197, 8.355, 24.689], [3.049, 10.106, 24.263], [7.006, 4.856, 24.643], [5.944, 4.89, 21.003], [9.45, 8.358, 24.686], [7.049, 10.109, 22.683], [9.318, 1.359, 17.268], [0.385, 1.356, 23.156], [8.675, 6.588, 19.047], [5.642, 4.855, 23.164], [8.417, 4.878, 20.801], [3.052, 3.105, 24.26], [1.754, 4.861, 24.639], [3.149, 1.461, 20.634], [7.055, 6.6, 22.681], [6.127, 8.913, 14.134], [7.288, 10.093, 20.568], [4.525, 3.106, 22.87], [4.523, 10.108, 22.878], [9.776, 6.609, 22.873], [1.752, 1.356, 24.629], [9.45, 4.861, 24.689], [2.05, 10.119, 20.49], [3.416, 6.836, 18.757], [8.305, 6.606, 24.266], [5.64, 1.358, 23.168], [9.448, 1.352, 24.684], [8.303, 3.107, 24.271], [8.364, 3.49, 14.84], [1.799, 3.11, 22.677], [1.911, 3.104, 20.643], [9.87, 4.739, 15.09], [7.055, 3.106, 22.685], [3.191, 8.376, 20.758], [9.775, 3.11, 22.881], [0.603, 1.329, 20.994], [9.83, 1.44, 19.33], [9.769, 10.106, 22.868], [7.008, 8.356, 24.635], [9.809, 4.872, 19.362], [1.799, 10.103, 22.676], [1.804, 6.605, 22.676], [7.141, 3.193, 20.563], [7.129, 6.59, 20.522], [4.194, 1.36, 24.689], [4.645, 8.381, 19.246], [3.052, 6.605, 24.264], [0.6, 4.788, 21.048], [4.703, 1.322, 19.305], [2.231, 6.547, 20.418], [8.634, 3.181, 19.006], [8.363, 1.354, 20.71], [0.811, 10.348, 18.807], [0.39, 4.86, 23.162], [3.009, 4.629, 20.063], [1.756, 8.358, 24.633], [5.953, 10.19, 19.068], [0.696, 8.453, 20.951], [8.303, 10.105, 24.265], [7.006, 1.36, 24.644], [9.872, 8.219, 19.457], [5.829, 8.339, 21.017], [4.196, 4.852, 24.684], [0.389, 8.359, 23.158], [5.638, 8.357, 23.164], [6.033, 2.808, 18.87], [5.86, 1.394, 21.063], [3.447, 10.092, 18.912], [8.379, 8.338, 20.828], [9.809, 8.271, 17.397], [1.037, 4.0, 15.787], [4.525, 9.505, 16.414], [3.482, 2.2, 17.852], [2.22, 3.816, 13.726], [9.484, 10.04, 16.844], [0.714, 6.479, 19.096], [7.729, 7.106, 16.755], [3.408, 4.86, 15.464], [5.176, 5.396, 15.073], [6.571, 5.944, 14.06], [3.607, 9.697, 14.01], [6.004, 5.337, 16.696], [6.266, 7.248, 18.747], [8.816, 10.022, 18.959], [7.027, 3.853, 12.918], [8.034, 9.632, 15.978], [9.067, 5.01, 16.957], [7.394, 3.162, 16.875], [2.684, 4.466, 17.577], [0.719, 3.165, 18.974], [4.48, 7.235, 15.155], [0.56, 5.829, 13.496], [2.523, 0.316, 16.771], [0.372, 10.117, 15.766]]}, "structure_after_r2SCAN": {"cell_angstrom": [10.5, 10.5, 30.0], "elements": "O Si Si O O Si Si O O Si O O O O O O Si Si O O O O O Si O O O O O Si O O Si Si Si O O O O O Si O Si O O Si O Si O O O O O O Si Si Si O Si O Si O O O O O Si Si Si O O O O O Hf O O O O O Hf O Hf O Hf O O O O Hf O O O O O Hf O Hf Hf O Hf O O Hf Hf O O O O Hf O O Hf O O Hf Hf O Hf Hf O Hf Hf O O O Hf O O O O Hf O Hf O O Hf Hf O O O O O O O O Pm W O Pm O W O O O O O Pm O O Pm Pm O O O Pm O", "tags": "10001001011011011111001100001111101001110010110010011001110010110010011122221221212122121122222112222121121211221221121211111121211221122211111111111111111111111111111", "positions_angstrom": [[0.691, 2.698, 10.686], [0.858, 0.258, 6.697], [0.683, 7.931, 6.35], [0.767, 7.976, 7.98], [10.391, 3.348, 13.045], [5.648, 7.048, 6.604], [1.409, 3.101, 6.762], [3.317, 1.651, 12.285], [6.904, 7.275, 5.552], [4.168, 2.246, 11.042], [10.046, 8.587, 12.582], [8.52, 2.298, 8.225], [5.531, 2.828, 11.571], [5.904, 10.314, 11.966], [2.857, 6.079, 8.069], [4.515, 1.0, 10.031], [4.382, 8.908, 14.899], [5.92, 0.295, 10.431], [7.289, 8.157, 11.676], [1.516, 10.298, 12.308], [10.346, 3.455, 6.504], [1.143, 9.414, 5.816], [2.133, 1.606, 14.39], [0.015, 9.961, 11.839], [4.306, 6.373, 5.948], [8.108, 4.556, 7.003], [7.948, 8.412, 7.636], [8.141, 2.042, 5.752], [9.707, 0.879, 12.023], [7.763, 2.652, 9.636], [8.856, 6.209, 11.919], [1.956, 8.079, 9.906], [4.66, 6.308, 11.7], [8.178, 8.204, 6.016], [6.009, 8.79, 12.518], [1.36, 10.481, 8.22], [1.685, 6.778, 5.822], [3.194, 3.364, 10.388], [6.189, 9.441, 9.577], [5.557, 3.762, 14.68], [8.206, 0.493, 6.305], [6.148, 6.028, 7.752], [9.995, 2.485, 11.77], [6.993, 0.261, 7.4], [9.02, 6.903, 14.46], [2.592, 0.561, 13.251], [1.627, 2.932, 8.35], [8.802, 3.104, 6.828], [10.389, 9.644, 10.222], [5.395, 8.51, 7.333], [6.852, 3.969, 9.254], [8.629, 3.08, 10.987], [3.728, 6.233, 10.418], [9.749, 0.4, 6.82], [2.838, 5.842, 6.475], [1.702, 3.61, 9.817], [7.62, 6.699, 10.986], [4.175, 5.285, 12.847], [6.639, 9.308, 8.069], [1.596, 1.596, 6.129], [9.817, 7.031, 13.045], [2.412, 4.269, 6.19], [4.743, 7.875, 12.088], [7.138, 1.253, 10.048], [9.667, 7.594, 5.826], [8.064, 9.692, 5.311], [2.398, 6.512, 9.572], [0.899, 9.18, 9.071], [7.376, 5.182, 8.321], [8.044, 6.245, 9.449], [6.216, 5.863, 11.235], [1.384, 5.222, 9.928], [4.086, 7.026, 22.404], [3.756, 8.775, 24.215], [2.607, 10.526, 23.789], [6.564, 5.276, 24.169], [5.513, 5.303, 20.509], [9.009, 8.779, 24.212], [6.607, 10.529, 22.209], [8.86, 1.732, 16.833], [-0.057, 1.776, 22.682], [8.278, 6.956, 18.561], [5.2, 5.275, 22.69], [7.994, 5.3, 20.327], [2.61, 3.525, 23.786], [1.312, 5.281, 24.165], [2.744, 1.865, 20.207], [6.613, 7.02, 22.207], [5.875, 8.956, 14.141], [6.874, 10.461, 20.098], [4.083, 3.526, 22.396], [4.082, 10.529, 22.404], [9.334, 7.029, 22.399], [1.311, 1.776, 24.155], [9.008, 5.281, 24.215], [1.673, 10.52, 20.05], [3.053, 7.135, 18.265], [7.863, 7.026, 23.792], [5.198, 1.778, 22.694], [9.006, 1.772, 24.21], [7.861, 3.527, 23.797], [8.24, 3.679, 14.502], [1.358, 3.53, 22.203], [1.505, 3.484, 20.205], [9.75, 4.884, 14.827], [6.613, 3.526, 22.211], [2.769, 8.755, 20.201], [9.334, 3.53, 22.407], [0.184, 1.738, 20.538], [9.431, 1.836, 18.905], [9.328, 10.526, 22.394], [6.567, 8.776, 24.161], [9.43, 5.256, 18.913], [1.358, 10.523, 22.202], [1.362, 7.026, 22.202], [6.73, 3.608, 20.103], [6.683, 6.999, 20.022], [3.752, 1.78, 24.215], [4.253, 8.749, 18.592], [2.61, 7.025, 23.79], [0.198, 5.182, 20.588], [4.333, 1.732, 18.875], [1.868, 6.93, 19.961], [8.267, 3.551, 18.623], [7.945, 1.714, 20.252], [0.488, 10.857, 18.295], [-0.051, 5.28, 22.688], [2.635, 5.0, 19.663], [1.314, 8.778, 24.159], [5.604, 10.647, 18.572], [0.268, 8.922, 20.493], [7.861, 10.525, 23.791], [6.564, 1.78, 24.17], [9.463, 8.564, 19.04], [5.399, 8.741, 20.491], [3.754, 5.272, 24.21], [-0.053, 8.78, 22.684], [5.196, 8.777, 22.69], [5.68, 3.184, 18.371], [5.441, 1.832, 20.604], [3.088, 10.527, 18.516], [7.959, 8.708, 20.37], [9.507, 8.641, 16.982], [0.886, 4.178, 15.577], [4.117, 9.485, 16.382], [3.048, 2.565, 17.441], [2.133, 3.905, 13.627], [9.165, 10.415, 16.44], [0.337, 6.88, 18.668], [7.592, 7.361, 16.332], [3.312, 4.885, 15.295], [5.021, 5.556, 14.942], [6.409, 6.174, 13.923], [3.429, 9.85, 13.939], [5.899, 5.609, 16.516], [5.941, 7.715, 18.19], [8.494, 10.387, 18.513], [6.841, 4.08, 12.801], [7.808, 9.943, 15.478], [8.861, 5.26, 16.643], [7.175, 3.49, 16.539], [2.33, 4.776, 17.299], [0.354, 3.576, 18.511], [4.143, 7.3, 14.964], [0.524, 5.99, 13.347], [2.138, 0.66, 16.527], [0.096, 10.554, 15.416]]}, "notes_on_the_results": {"known_limit": "Where our DFT code holds a lanthanide's 4f shell in the core, it uses pslibrary's PAW files with an added f projector. That projector was set by agreement with VASP, so a repeat in VASP isn't wholly independent. "}, "run_times": ["melt and quench of 2 cells with the learned potential PET-MAD, 64 runs (167 atoms): 3,200 to 5,192 s each on 4 vCPUs (AMD EPYC, Intel Xeon).", "r²SCAN relaxation in our DFT code, 128 runs (167 atoms): 168 to 844 s each on 16 vCPUs (AMD EPYC, Intel Xeon).", "HSE06 single point in our DFT code, 4 runs (167 atoms): 476 to 1,114 s each on 16 vCPUs (AMD EPYC, Intel Xeon)."]}